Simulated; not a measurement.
{"formula": "Ag3NSeO3", "space_group": "R3c", "property": "core-level shift in X-ray photoemission", "of": {"line": "Ag 3d", "reference": "silver, in space group 225"}, "method": {"name": "r²SCAN without spin–orbit coupling, with a core electron taken out of one atom in a supercell of 32 atoms, and the valence electrons relaxed (ΔSCF). Our own script subtracts the reference crystal's result", "program": "VASP 6.6.1, with our DFT code and pydefect 0.10.1 for a charged supercell's images", "known_error": "In our tests on 16 lines of oxides with a gap, 11 shifts were 0.4 to 1.5 eV above the measured ones, by 1.1 on average, and the others, which were Ti's and those of the narrow-gap Bi₂O₂Se, were up to 0.8 below them."}, "notes": ["The hole leaves the supercell charged. The screening part includes a correction of +0.52 eV for its periodic images, with the electrons' permittivity of 5.1 to 5.2 that our DFT code gives in r²SCAN.", "Counted from the valence band's top, as the known error's measurements of such crystals are too, a shift tells as much of that top as of the atom's charge. Counted from the Fermi level, as most spectra are, the line would lie higher by up to that top's real distance from the conduction band. The top is r²SCAN's, whose error differs between kinds of state, so a small shift between two crystals with unlike tops may be the functional's.", "A positive shift is a higher binding energy than the reference's. The initial-state part is from the level's depth in the ground state, and the screening part is positive where the hole is screened less well than in the reference. Satellites, vibrations and surfaces are left out.", "The level's depth is from the crystal's own cell, and the screening part from two runs of the supercell with the same settings, with the hole and without. There the hole's atom is a species of its own, and the others may have softer PAW files.", "The reference was calculated at its measured structure.", "The remaining notes are on the crystal's structure and ground state.", "r²SCAN puts Cu's and Ag's filled d levels too high, so such a compound's gap is typically 0.8 to 1.5 eV too narrow, and can close."], "values": {"binding_energy_from_the_valence_band_top_eV": 367.35, "binding_energy_shift_eV": -0.95, "initial_state_part_eV": -2.15, "screening_part_eV": 1.2, "counted_from": "the valence band's top", "reference_counted_from": "the Fermi level"}, "structure": {"cell": {"a": 8.462, "c": 11.555}, "sites": [["Ag", "18b", 0.0609, 0.2614, 0], ["N", "6a", 0, 0, 0.068], ["Se", "6a", 0, 0, 0.2174], ["O", "18b", 0.0733, 0.2086, 0.2726]], "relaxed_in": "r²SCAN", "starting_structure": "a measured one from the Crystallography Open Database"}, "ground_state": {"method": "r²SCAN", "program": "our DFT code", "energy_above_hull_meV_per_atom": 327, "magnetic_order": "none"}, "run_times": {"this_property": ["Our DFT code, r²SCAN DFPT permittivity and Born charges with their ground state (16 atoms, 175 k-points, 175-point k-mesh for the density and further k-points of its own for the field's response): 2.6 min on 16 vCPUs (Intel Xeon).", "pydefect, image-charge correction: 1 s on 4 vCPUs (Intel Xeon).", "Its runs, timed or not, include those on its reference."]}}